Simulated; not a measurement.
{"formula": "NaPbPdO4", "space_group": "C2/c", "property": "electric field gradients and quadrupole couplings", "method": {"name": "r²SCAN", "program": "dft", "known_error": "In our tests on 74 crystals, none a known magnet or with a U, 83 quadrupole couplings lay typically 10% from the measured ones, but small ones can be far off, and in four salts with nearly degenerate d orbitals Fe's Mössbauer splittings were mostly 1.6 to 3 times too large."}, "notes": ["The gradients are for atoms at rest. Vzz is the tensor's principal value of largest size. A coupling is the size of eQVzz/h, for the isotope's tabulated quadrupole moment Q (Stone, IAEA, INDC(NDS)-0833, 2021). A site's number counts its element's sites in the structure's order.", "Spin–orbit coupling is left out, which can move the gradients at and beside Pb. In our tests it moved some heavy elements' by next to nothing, and Bi's in Bi₂Se₃ by over half.", "We haven't compared a gradient at Pb with measurement, so the known error doesn't cover it.", "The remaining notes are on the crystal's structure and ground state.", "r²SCAN can choose the wrong magnetic order, or give one to a crystal that really has none."], "caution": "Some of these results are doubtful; see the notes after them.", "values": {"sites": {"Na": {"Vzz_1e21_V_per_m2": -0.36, "asymmetry": 0.89, "isotope": "23Na", "quadrupole_coupling_size_MHz": 0.904, "highest_NQR_line_MHz": 0.508}, "Pb": {"Vzz_1e21_V_per_m2": -27.6, "asymmetry": 0.45}, "Pd": {"Vzz_1e21_V_per_m2": null}, "O1": {"Vzz_1e21_V_per_m2": -6.57, "asymmetry": 0.56, "isotope": "17O", "quadrupole_coupling_size_MHz": 4.07, "highest_NQR_line_MHz": 1.16}, "O2": {"Vzz_1e21_V_per_m2": -6.98, "asymmetry": 0.78, "isotope": "17O", "quadrupole_coupling_size_MHz": 4.32, "highest_NQR_line_MHz": 1.18}}}, "structure": {"cell": {"a": 9.195, "b": 8.87, "c": 6.646, "beta": 133.14}, "sites": [["Na", "4e", 0, 0.3682, 0.25], ["Pb", "4c", 0.25, 0.25, 0], ["Pd", "4a", 0, 0, 0], ["O", "8f", 0.011, 0.2284, 0.5397], ["O", "8f", 0.2113, 0.0086, 0.9824]], "relaxed_in": "r²SCAN", "starting_structure": "a calculated one from the Alexandria database"}, "ground_state": {"method": "r²SCAN", "program": "dft", "energy_above_hull_meV_per_atom": 54, "magnetic_order": "antiferromagnetic"}, "notes_on_the_results": {"notes": ["In 10²¹ V/m², Vzz comes out as −6.49 (asymmetry 0.33) at Pd. That isn't given as a value, since it's what is left of large parts that cancel, on which our codes have disagreed.", "The gradients are those of the magnetic state, whose order, uneven filling of the orbitals or slight distortion can give a site a gradient or an asymmetry that the structure's symmetry forbids. Where it makes a site's atoms differ, the largest is given. Vzz runs from −0.36 to +0.34 at Na and from −6.98 to −6.49 at O2. An NQR line leaves out the hyperfine field of that order, which would split it.", "Where the asymmetry is near 1, Vzz's sign and axis say little.", "The remaining notes are on the crystal's structure and ground state.", "The crystal's relaxation began in space group Imma with 14 atoms in the primitive cell, and didn't keep that symmetry.", "Without a U, the gap in r²SCAN of a compound with moments on an open d shell can be several times too narrow."]}, "run_times": {"this_property": ["r²SCAN single point with electric field gradients (28 atoms, 256 k-points, spin-polarised): 4.1 min on 16 vCPUs (Intel Xeon)."]}}